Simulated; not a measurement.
{"formula": "AgGaTe2", "space_group": "I-42d", "property": "point defect", "of": {"defect": "Mn on Ga's site"}, "method": {"name": "DD-RSH-CAM supercell at one k-point, with the atoms relaxed from where r²SCAN+rVV10 left them after a search in PBEsol, and corrected for its size, with r²SCAN+rVV10's changes of energy in a larger supercell of 96 atoms", "program": "VASP 6.6.1, with our DFT code for the band gap and the permittivities, and pydefect 0.10.1 for the correction", "known_error": "Only four levels of V to Ni in semiconductors were checked, which were 0.5 eV from measured ones on average and up to 1.2; those tests had no larger supercell and no relaxation in the hybrid."}, "notes": ["Charges from +4 to −2 were calculated, in a supercell of 48 atoms whose images lie 11.7 Å apart. There, at one mean-value k-point, away from Γ, VASP relaxed 39 defect structures with PBEsol, and then, with r²SCAN+rVV10, the best at each charge that the defect held. A relaxation stops, often at its first step in the second functional, once it is predicted to gain under 4 meV more in the first or 8 meV in the second, and that gain is counted. One that runs out of steps may have up to 50 meV left. The size correction (after Kumagai and Oba) uses a static permittivity of 11.9 to 12.3 by axis.", "Where Mn has a partly filled d or f shell, its levels are less sure, since its starting structures and spins come from semilocal functionals, and a hybrid too can misplace such a shell.", "Only the nearest neighbours are listed, so longer bonds may be left out.", "The remaining notes are on the crystal's structure and ground state.", "r²SCAN+rVV10 puts Cu's and Ag's filled d levels too high, so such a compound's gap is typically 0.6 to 1.1 eV too narrow, and can close.", "With spin–orbit coupling a gap in r²SCAN+rVV10 is usually too narrow, so it needn't be nearer the real one than the gap without."], "caution": "Some of these results are doubtful; see the notes after them.", "structure": {"cell": {"a": 6.327, "c": 12.049}, "sites": [["Ag", "4a", 0, 0, 0], ["Ga", "4b", 0, 0, 0.5], ["Te", "8d", 0.2685, 0.25, 0.125]], "relaxed_in": "r²SCAN+rVV10", "starting_structure": "a measured one from the Crystallography Open Database"}, "values": {"host_band_gap_eV": 1.59, "stable_charges": [0, -1], "transition_levels": [{"charges": "0/-1", "above_valence_band_eV": null, "below_conduction_band_eV": null}]}, "ground_state": {"method": "r²SCAN+rVV10", "program": "our DFT code", "energy_above_hull_meV_per_atom": 0, "magnetic_order": "none"}, "notes_on_the_results": {"notes": ["VASP then relaxed the perfect cell and five of the defect's structures in DD-RSH-CAM, on the same lattice but without dispersion forces. The perfect cell's atoms moved by up to 0.03 Å, which gained 0.04 eV, and the defect's structures were given the same moves beforehand. The valence-band top is the perfect cell's highest level, moved by r²SCAN's step from its k-point to the true top. The gap of 1.59 eV is DD-RSH-CAM's by our DFT code on r²SCAN's structure, plus the 0.05 eV by which relaxing widened it at the cell's k-point. These values leave out spin–orbit coupling, which narrows the ground state's gap by 0.18 eV. DD-RSH-CAM's share of exact exchange falls from 100% at short range to 10% at long range, which is the inverse of the crystal's electronic permittivity, and is half way between at 0.4 Å.", "A carrier is widely spread in the hybrid. In so small a cell its exchange with itself and the size correction then make its level too deep, so that isn't settled. In our tests such acceptors came out 0.15 to 0.35 eV deeper than measured.", "With r²SCAN+rVV10, VASP also relaxed the states that are stable or nearly so in a larger supercell, of 96 atoms whose images lie 14.7 Å apart, and corrected them likewise. That changed their energies by +0.04 eV at +1, +0.03 eV at 0 and −0.01 eV at −1. DD-RSH-CAM wasn't run in that cell, and its energies at those charges are given the same changes.", "As the Fermi level rises through the gap, the defect's charge goes from 0 to −1. (0/−1) isn't settled, and came out 0.17 eV above the valence-band top and 1.41 eV below the conduction-band bottom. No positive state was found to be stable in the gap (though the crossing (+1/0) lies only 0.11 eV inside the valence band).", "Counting from the valence-band top, the study from r²SCAN+rVV10's energies, in HSE06's gap of 1.2 eV, has (0/−1) at 0.03 eV. That puts (0/−1) 1.21 eV below HSE06's conduction-band bottom.", "At a charge of 0, with four unpaired electrons and 84% of the atoms' spin on one Mn, it has 4 Te at 2.74 Å, where Ga had 4 Te at 2.62 Å. At a charge of −1, with five unpaired electrons and 97% of the atoms' spin on one Mn, it has 4 Te at 2.73 Å, where Ga had 4 Te at 2.62 Å.", "In DD-RSH-CAM some of the charge is in a band at a charge of +4, so that state is left out.", "The defect's own relaxation in DD-RSH-CAM gained 0.12 eV at +1, 0.08 eV at 0 and 0.05 eV at −1. At a charge of 0 a carrier has a wide orbital, which in so small a cell gains up to 0.17 eV too much by exchange with itself, so it may be bound that much less.", "The following capture's numbers are only for information, and aren't settled, since its level isn't. At a charge of 0 the defect can capture an electron from the conduction-band bottom, which frees 1.41 eV. The atoms then move, by 1.8 amu^½ Å in mass-weighted distance, and give 0.07 eV to phonons, so the emission peaks at 1.35 eV. Of that relaxation, 0.03 eV is the correction for the cell's size, mostly for the ions' polarisation beyond it. The motion and its forces are only those within the cell. They relax too little within the cell for the phonons' energy to be told from noise, but by a classical estimate the band is 0.14 eV wide at half its height at 300 K. As it came, that energy is 16 meV, for a Huang–Rhys factor of 4.0, which is only for information. The two states' parabolas cross 7.0 eV up, which is the classical barrier to capture without light. Any error in DD-RSH-CAM's gap passes into these energies.", "The remaining notes are on the crystal's structure and ground state.", "Learned potentials relaxed some other structures of this formula and put them higher, and DFT didn't calculate them, so one may still be lower."]}, "run_times": {"this_property": ["Our DFT code, r²SCAN DFPT permittivity and Born charges with their ground state (8 atoms, 147 k-points, further k-points of its own for the field's response): 41 s on 16 vCPUs (AMD EPYC).", "Our DFT code, RPA@r²SCAN dielectric matrix at one q-point with its ground state (8 atoms, 4 k-points, 1,006 empty bands, 150 eV screening cutoff): 17 s on 16 vCPUs (AMD EPYC).", "Our DFT code, DD-RSH-CAM single point (8 atoms, 75 k-points): 32 s on 16 vCPUs (AMD EPYC).", "Our DFT code, DD-RSH-CAM's screened stand-in single point with band energies (8 atoms, 75 k-points, bands at 1 k-point): 45 s on 16 vCPUs (AMD EPYC).", "Our DFT code, r²SCAN single point, 2 runs (8 atoms): 6 s (36 k-points) and 11 s (147 k-points) on 4 vCPUs (AMD EPYC).", "Our DFT code, r²SCAN single point with band energies, 3 runs (8 atoms): from 11 s (5×5×5 k-mesh, bands at 3 k-points) to 21 s (5×5×5 k-mesh, bands at 61 k-points) on 4 vCPUs, summing to 43 s.", "Our DFT code, HSE06 single point with band energies (8 atoms, 75 k-points, bands at 1 k-point): 46 s on 16 vCPUs (Intel Xeon 6975P-C).", "Our DFT code, HSE06 single point (8 atoms, 75 k-points): 53 s on 16 vCPUs (Intel Xeon).", "Our DFT code, r²SCAN DFPT Γ-point phonons, permittivity and Born charges with their ground state (8 atoms, 147 k-points, further k-points of its own for the field's response): 2.3 min on 16 vCPUs (AMD EPYC).", "pydefect, finite-size charge corrections, 46 runs: 2 to 4 s each on 4 vCPUs, summing to 1.8 min.", "Its runs, timed or not, include those on the perfect crystal, and the semilocal search for the defect's structures."]}}